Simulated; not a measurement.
{"formula": "NaBaGaS3", "space_group": "Pnma", "property": "effective masses", "method": {"name": "r²SCAN without spin–orbit coupling or phonons, as the bare bands' conductivity masses, averaged over each edge's carriers at 300 K", "program": "The DFT code and BoltzTraP2 26.3.1", "known_error": "In our tests against HSE06 with spin–orbit coupling, r²SCAN's mean masses were 8% off for the electrons of 12 semiconductors and 13% off for the holes of nine, which were mostly too light."}, "notes": ["A carrier's mass is the harmonic mean over directions.", "The distance to the next band is the least at one k-point, among the states within 0.1 eV of the edge.", "Values are capped at 50 mₑ. A heavier mass is only rough, and the interpolation's noise can make it far too light.", "The remaining notes are on the crystal's structure and ground state.", "The gap in r²SCAN is typically 20 to 30% too narrow, by our tests."], "values": {"electron_mass_mₑ": 0.67, "electron_masses_by_direction_mₑ": {"along b": 0.5, "along c": 0.75, "along a": 0.87}, "electron_density_of_states_mass_mₑ": 0.67, "effective_density_of_conduction_states_at_300_K_per_cm3": 1.4e+19, "conduction_bottom_at": "Γ", "distance_to_the_next_conduction_band_eV": 0.01, "hole_mass_mₑ": 0.83, "hole_masses_by_direction_mₑ": {"along c": 0.3, "along b": 3.4, "along a": "over 50"}, "hole_density_of_states_mass_mₑ": 2.4, "effective_density_of_valence_states_at_300_K_per_cm3": 9.5e+19, "valence_top_at": "Γ", "distance_to_the_next_valence_band_eV": 0.0}, "structure": {"cell": {"a": 19.627, "b": 8.877, "c": 6.944}, "sites": [["Na", "4a", 0, 0, 0], ["Na", "4c", 0.1124, 0.25, 0.2179], ["Ba", "8d", 0.1679, 0.5094, 0.704], ["Ga", "4c", 0.3129, 0.25, 0.7257], ["Ga", "4c", 0.4616, 0.25, 0.8839], ["S", "4c", 0.0593, 0.25, 0.7821], ["S", "4c", 0.2388, 0.25, 0.9741], ["S", "4c", 0.2502, 0.25, 0.4584], ["S", "4c", 0.4574, 0.25, 0.2068], ["S", "8d", 0.1101, 0.5569, 0.2603]], "relaxed_in": "r²SCAN", "starting_structure": "a measured one from the Crystallography Open Database"}, "ground_state": {"method": "r²SCAN", "program": "dft", "energy_above_hull_meV_per_atom": 0, "magnetic_order": "none"}, "notes_on_the_results": {"notes": ["Holes, whose edge lies at Γ: 0.30 mₑ along c, 3.43 along b and 150 along a, with a harmonic mean of 0.83. Their density-of-states mass, with all bands and valleys, is 2.43 mₑ. At the edge's own wavevector, the next band lies 0.01 eV lower. Among the states within 0.1 eV of the edge, that vertical distance falls to zero."]}, "run_times": {"this_property": ["r²SCAN single point with band energies, 6 runs (48 atoms, 8 k-points): from 18 s (bands at 16 k-points) to 2.8 min (bands at 320 k-points) on 16 vCPUs (AMD EPYC), summing to 9.0 min.", "BoltzTraP2, band interpolation and Boltzmann transport (48 atoms, 10 bands, 236 irreducible k-points): 6 s on 4 vCPUs (AMD EPYC).", "Together these used 2.4 vCPU-hours."]}}